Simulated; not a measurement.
{"formula": "KPt(PO4)2", "space_group": "P-3", "property": "plasma frequency and Fermi velocity", "method": {"name": "r²SCAN", "program": "The DFT code and BoltzTraP2 26.3.1", "known_error": "In our tests on 28 metals, its plasma frequencies missed the measured ones by 13% in the median and were mostly too high, most of all in the magnets Fe and FeSn, at 1.7 and 2.6 times the measured."}, "notes": ["BoltzTraP2 interpolated the bands from 677 irreducible k-points. The sums over the Fermi surface are at 300 K, without spin–orbit coupling. The plasma frequency is Drude's, unscreened. All electrons are taken to have one mean free path λ, which isn't calculated. Correlations that make electrons heavier are left out.", "These are the figures of the magnetic order that is given, and can change much with that order.", "The remaining notes are on the crystal's structure and ground state.", "Without a U, r²SCAN can turn an insulating oxide or halide with moments into a metal.", "r²SCAN can give a metal moments that are too large, or that the real one lacks, and can choose the wrong order."], "caution": "The crystal's structure or ground state is in some doubt; see the notes after the results.", "structure": {"cell": {"a": 4.737, "c": 8.434}, "sites": [["K", "1a", 0, 0, 0], ["Pt", "1b", 0, 0, 0.5], ["P", "2d", "1/3", "2/3", 0.2972], ["O", "2d", "1/3", "2/3", 0.1204], ["O", "6g", 0.0343, 0.3482, 0.3607]], "relaxed_in": "r²SCAN", "starting_structure": "a calculated one from the Alexandria database"}, "values": {"plasma_frequency_eV": 0.76, "rms_fermi_velocity_1e5_m_per_s": 1.05, "resistivity_times_mean_free_path_1e-16_ohm_m2": 127, "lowest_plasma_frequency_eV": 0.27, "highest_plasma_frequency_eV": 0.91, "resistivity_times_mean_free_path_along_best_axis_1e-16_ohm_m2": 94.4, "resistivity_times_mean_free_path_along_worst_axis_1e-16_ohm_m2": 400, "spin_polarisation_of_current_percent": -95}, "ground_state": {"method": "r²SCAN", "program": "dft", "energy_above_hull_meV_per_atom": 53, "magnetic_order": "ferromagnetic", "kind_of_order_is_decided_in_this_method": false}, "notes_on_the_results": {"notes": ["The plasma frequency is 0.91 eV in the ab plane and 0.27 along c, with a root mean square of 0.76.", "The resistivity times λ is 94.4 × 10⁻¹⁶ Ω m² in the ab plane and 400 along c, with a harmonic mean of 127.", "The mean plasma frequency is 0.12 eV for the majority spin and 0.75 eV for the minority spin, which add in squares. In these sums the two spins have 0.03 and 0.24 states per eV and atom, with root-mean-square velocities of 0.49 and 1.10 × 10⁵ m/s. With one relaxation time, the current's spin polarisation is 95%, in favour of the minority spin.", "The remaining notes are on the crystal's structure and ground state.", "The magnetic order is undecided, since the lowest states are too close to rank with confidence.", "The Pt ions lie on a symmetry axis and, by a rough count from the net moment, may have their d level partly filled. Uniform strains that split it led to no clearly lower state, but no run started from a Jahn–Teller distortion that alternates from ion to ion. So r²SCAN could have missed a gap that needs such a distortion, or an order of the orbitals or charges.", "The ground state's Fermi level lies about 0.3 eV below a gap of about 2.5 eV, with 1 hole between them for every 12 atoms.", "Spin–orbit coupling takes the ground state's density of states at the Fermi level from 0.25 to 0.16 per eV per atom.", "Spin–orbit coupling takes the ground state's largest spin moment from 0.23 to 0.15 μB."]}, "run_times": {"this_property": ["r²SCAN single point with band energies, 4 runs (12 atoms, 600 k-points, spin-polarised): from 18 s (bands at 102 k-points) to 47 s (bands at 320 k-points) on 16 vCPUs (Intel Xeon), summing to 2.4 min.", "BoltzTraP2, band interpolation and Boltzmann transport, 3 runs (12 atoms, 7 bands): from 4 s (102 irreducible k-points) to 6 s (677 irreducible k-points) on 4 vCPUs (AMD EPYC), summing to 16 s.", "Together these used 39 vCPU-minutes."]}}